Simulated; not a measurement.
{"formula": "LaCuGa", "space_group": "P6_3/mmc", "property": "orbital make-up of the electronic states", "method": {"name": "r²SCAN, with Löwdin's projections of the states", "program": "our DFT code", "known_error": "In our tests on 61 crystals, our DFT code and VASP agreed within 0.05 eV on a centre and 1 point on a share nine times in ten, but another choice of orbitals often changes a share by 10 to 60% of itself, and typically moves a centre by 0.1 eV, or by 0.3 for an early metal's d and 0.7 for a metal's p."}, "notes": ["Our DFT code projects the states on free atoms' orbitals, made orthogonal by Löwdin's method, and our own script averages over energy, so counts and shares are approximate.", "A shell's centre is the mean energy of the middle 80% of its filled states, over all its element's atoms, and its marks are the means around their 10% and 90% points. Its count includes its share of the bonds, so a formally empty shell has one too.", "Energies are from the Fermi level, and states are counted down to −12 eV, or −17 for La 5d, Ga 4s and Ga 4p. A shell may have gaps between its marks, so its centre is a mean and needn't be a level. Weight in a distant band can pull a mark far out, and the centre too.", "Densities of states are of both spins, and are converged to about 5%, except beside narrow peaks and in dips. Those at the Fermi level are averaged over about 0.1 eV, so beside a steep edge they take in its tail.", "The rest of the states lies in shells that aren't named, such as most elements' outer s, or in no orbital, as between the atoms. Most metals' empty p shells aren't projected on, so their neighbours' counts and shares take in part of that weight.", "The d shell of La is wide enough to take in part of the neighbours' states, so its weight in the filled states and at the Fermi level can be too high.", "The f shell of La is empty in the free atom, so its count is mixed in from other states, and its weight in the filled states and at the Fermi level depends much on the projection."], "caution": "The crystal's structure or ground state is in some doubt; see the notes after the results.", "values": {"filled_shells": {"La 5d": {"electrons_per_atom": 2.1, "centre_eV": -2.12, "lower_mark_eV": -6.0, "upper_mark_eV": -0.2}, "La 4f": {"electrons_per_atom": 0.2, "centre_eV": -1.33, "lower_mark_eV": -3.9, "upper_mark_eV": -0.1}, "Cu 3d": {"electrons_per_atom": 9.7, "centre_eV": -3.07, "lower_mark_eV": -3.5, "upper_mark_eV": -2.6}, "Ga 4s": {"electrons_per_atom": 1.3, "centre_eV": -6.15, "lower_mark_eV": -7.1, "upper_mark_eV": -2.4}, "Ga 4p": {"electrons_per_atom": 2.4, "centre_eV": -1.66, "lower_mark_eV": -3.9, "upper_mark_eV": -0.2}}, "states_at_the_fermi_level_per_eV_per_atom": 0.75, "mean_states_per_eV_per_atom_in_ranges_from_the_fermi_level": {"−1.5 to 0 eV": 0.69, "−0.3 to 0 eV": 0.83, "0 to 0.3 eV": 0.71, "0 to 1.5 eV": 0.64}, "shares_at_the_fermi_level_percent": {"Ga 4p": 42, "La 5d": 39, "Cu 3d": 6, "La 4f": 5, "Ga 4s": 1, "the rest": 6}, "states_at_the_fermi_level_per_eV_per_atom_of_its_element": {"La 5d": 0.88, "La 4f": 0.11, "Cu 3d": 0.14, "Ga 4s": 0.015, "Ga 4p": 0.96}}, "structure": {"cell": {"a": 4.377, "c": 8.11}, "sites": [["La", "2a", 0, 0, 0], ["Cu", "2c", "1/3", "2/3", 0.25], ["Ga", "2d", "1/3", "2/3", 0.75]], "relaxed_in": "r²SCAN", "starting_structure": "a calculated one from the Open Quantum Materials Database"}, "ground_state": {"method": "r²SCAN", "program": "our DFT code", "energy_above_hull_meV_per_atom": 34, "magnetic_order": "ferromagnetic"}, "notes_on_the_results": {"notes": ["Within 1.5 eV of the Fermi level the density of states, per eV and atom and averaged over about 0.1 eV, is highest (1.02) at +0.65 eV. It stays above half of that from −1.28 to +0.97 eV. Within 1.5 eV of the Fermi level it is lowest (0.23) at the upper end of that range.", "The remaining notes are on the crystal's structure and ground state.", "Another structure of this formula, one built by analogy with a form of DyCuGa, in space group C2/m, lies 5 meV per atom below the crystal.", "DFT often gives a metal weak moments that the real one lacks, so this one's may not be real."]}, "run_times": {"this_property": ["Our DFT code, r²SCAN single point with density of states (6 atoms, 405 k-points, 2,312-point k-mesh for the density of states, spin-polarised): 12 s on 16 vCPUs (AMD EPYC)."]}}